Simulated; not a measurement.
{"step": "Mo((CH3)3CN)2(N(CH3)2)2* → Mo((CH3)3CN)2(CH3NCH2)(N(CH3)2)* + H*", "covered_by": "H*, 8 in the cell, or 4.6 a nm²", "face": "Mo(110)", "about": "Part of a network of reactions for the thermal atomic layer deposition of Mo on itself. The slab was cut from the crystal at rev-vdW-DF2's lattice (a = 3.149 Å), and is 6.7 Å thick, with its lowest 50% of atoms held. In rev-vdW-DF2's tests of this slab with Cl, CO and an adatom, a finer k-mesh than the energies' moved an energy of adsorption by up to 0.03 eV (1.5%), a wider cell (where the site was the same) by 0.02 eV (0.8%), and more held layers by 0.02 eV (0.9%), where the percentages are of those energies' mean size. ", "method": "Plane-wave PAW DFT in our DFT code. rev-vdW-DF2 made the structures and vibrations, from starts that learned potentials proposed, and r²SCAN+rVV10, optB88-vdW and RPBE are single points on those structures. optB88-vdW is close kin to rev-vdW-DF2, so their agreement shows little. RPBE has no dispersion, so it binds large fragments too weakly, to the slab and to each other. A star marks what is adsorbed. Energies are electronic, with no zero-point energy unless they say so. PET-MAD ran with D3 dispersion. The slab is Mo100, with its lowest 50 atoms held, in a cell of 1.75 nm² by 25 Å, with a dipole correction. Its k-mesh is 2×2 shifted for structures and 3×3 for energies, which are extrapolated from a Gaussian smearing of 0.2 eV. Each energy had a search for lower electronic states. rev-vdW-DF2's also tested for a magnet, and the other methods have spin only where it found one. In a bond or a structure the slab's atoms are marked (s) and the layer's (l), and z is from the slab's highest atom under the layer alone. Atoms count as bonded within 1.22 times the sum of their covalent radii plus 0.1 Å, and hollows of different stacking aren't told apart. Wavenumbers are with the slab held still, so by the reduced mass the stretch of a bond to one of its atoms is too low, by up to about half where that atom is much the lighter. The layer is held still too, so the stretch of a heavy atom's bond to one of its light atoms can be several times too low. The layer's copies are spectators, and whatever the equation names is added to them. Every structure has that same count, which stay whole on the slab but are arranged anew, and its energy is taken against the layer alone, as its own search arranged it, which needn't be the lowest way. What is added can squeeze the spectators into the rest of a small cell, which can cost more than on a wide face at this coverage. Only a metal atom that is added, bare or in a complex, may bond to spectators, and not if one of its ligands is their like. Any other bond to one counts as another species, and so as another step. Whether such a layer would form, or last at a process's temperature, isn't tested here. Each reactant and product is at its lowest found, in a cell of its own with the whole layer. But Mo((CH3)3CN)2(N(CH3)2)2* was sought by landing the free molecule, so a lower form may lie behind a barrier. A path may pass through such a form, and the values still count from the given one.", "the_layer_alone_in_rev-vdW-DF2": {"copies_by_their_bonds": {"H to 3 Mo": 8}}, "search": "The learned potential PET-MAD began 18 scans and 40 guesses with the bonds half made, tried tops in 80 further arrangements of the spectators, and refined the lowest. DFT tried 3 of its lowest paths, and a lower one may exist. Moves between sites, of the spectators too, are taken to be faster than the step.", "known_errors": ["Against 15 barriers of small molecules on Ru, Rh, Ir and NiAl, derived from measurements (three are those of functionals that match molecular beams, one of them RPBE), the mean absolute error was 0.41 eV (46% of the mean size) in rev-vdW-DF2, 0.50 (55%) in r²SCAN+rVV10, 0.35 (39%) in optB88-vdW and 0.16 (18%) in RPBE. On average rev-vdW-DF2 put the 7 from the gas 0.56 eV (77%) too low, the 5 splittings on the surface 0.29 eV (31%) too low and the 3 recombinations 0.28 eV (22%) too high. In rev-vdW-DF2, 29 differences between them of over 0.2 eV (0.87 on average) were 58% off, and 86% had the right sign. So rev-vdW-DF2 missed our pass mark (0.2 eV and 25%, with differences under 50% off and 85% right in sign). RPBE met it. Trends between faces are barely tested. No measured case had a halogen, a precursor or a large ligand, or was on Mo or a silicide.", "In all 26 whole reactions that were checked against tabulated enthalpies (of metal halides, carbonyls and RuO₄), all four methods put the way from the gaseous precursor to the film too far uphill, by a mean 1.6 to 1.9 eV a molecule (47% to 57% of the mean size). Their spread doesn't show this error, and how it's shared among the steps is unknown.", "That check is of clean faces. Among spectators only two values were checked, water's binding among O on Ru and CO's barrier to burning among O on Rh (with 0.44 of a layer, against the measured 0.5), and the mean absolute error was 0.18 eV (20% of the mean size) in rev-vdW-DF2, 0.33 (37%) in r²SCAN+rVV10, 0.18 (21%) in optB88-vdW and 0.27 (30%) in RPBE. These are too few for a pass.", "A lower arrangement may exist. A fragment that is no step's reactant has seldom had such a start.", "Of 161 random states and tops on covered faces, a search twice as long from another seed found one lower by over 0.1 eV for 29 (18%), by 1.12 eV at most, and only a higher one for 25. It found one for 1 of the 2 that had none.", "In 14 random cases with no spin in the narrower cells, VASP's r²SCAN+rVV10 gave the saddles' heights over their two ends within 0.008 eV of this program's on average (1.0% of their mean size), and 0.04 eV at worst."], "outcome": "The top is a saddle that was converged on DFT's forces, with a negative curvature along its mode. DFT relaxations from its two sides gave the structures before and after it. Those could stop at 0.05 eV/Å, so either may be a shelf and no true minimum.", "top_above_the_reactants_eV": {"covered": {"rev-vdW-DF2": 0.38, "r²SCAN+rVV10": 0.41, "optB88-vdW": 0.45, "RPBE": 0.45, "range": "0.07 eV, 17% of their mean size (0.07 eV without RPBE)"}, "clean": {"rev-vdW-DF2": 0.42, "r²SCAN+rVV10": 0.45, "optB88-vdW": 0.49, "RPBE": 0.48}}, "top_above_the_free_molecule_eV": {"covered": {"rev-vdW-DF2": -4.23, "r²SCAN+rVV10": -4.82, "optB88-vdW": -4.17, "RPBE": 0.12, "range": "4.94 eV, 148% of their mean size (0.65 eV without RPBE)", "signs": "differ, but only by RPBE's"}, "clean": {"rev-vdW-DF2": -4.26, "r²SCAN+rVV10": -4.83, "optB88-vdW": -4.19, "RPBE": 0.05}}, "rise_of_the_top_from_the_clean_face_eV": {"rev-vdW-DF2": 0.04, "r²SCAN+rVV10": 0.01, "optB88-vdW": 0.03, "RPBE": 0.07, "range": "0.06 eV, of values near zero (0.03 eV without RPBE)", "signs": "too near zero to tell"}, "entrance": "PET-MAD pressed the molecule through the layer onto the slab and lifted it off in several ways, and DFT relaxed only the highest point of the lowest one or two, with the height of its centre held and springs that keep its bonds from stretching far, which can raise it. A point whose layer then moved by over 0.8 Å is passed over, so the easiest way in may be lower. It lay 3.0 Å from the slab, and at -0.63 eV against the free molecule in rev-vdW-DF2. So no clear barrier over the gas was seen, but the potential may hide one further in.", "rates": {"about": "By transition-state theory, at kT/h over the highest in free energy of the top and the two sides, with no tunnelling, diffusion or count of equivalent paths. Where two fragments meet, a constant is per site, and is to be multiplied by both coverages. The adsorbate's atoms vibrate harmonically on a rigid slab, with imaginary modes and those under 50 cm⁻¹ raised to that, which understates the entropy of what is loosely bound. They leave out the layer's own vibrations and the entropy of its arrangements. The products apart have no energy here, so no rise to them is counted.", "°C": [200, 300, 400], "forward": {"rev-vdW-DF2_zero_point_change_to_the_top_eV": -0.16, "rev-vdW-DF2_prefactor_over_the_top_at_300_°C_per_s": "6.6e+12", "log10_rate_constant_per_s": {"rev-vdW-DF2": [10.4, 10.9, 11.2], "r²SCAN+rVV10": [10.0, 10.6, 11.0], "optB88-vdW": [9.6, 10.2, 10.7], "RPBE": [9.7, 10.3, 10.7], "range": [0.8, 0.7, 0.5], "range_without_RPBE": [0.8, 0.7, 0.5]}}, "from_the_gas": {"about": "Of an ideal gas that is trapped at every collision, and then either leaves or takes this step, on 15 sites a nm². It assumes a free way to where the path begins, which may be a ready hole in the layer, so the real chance may be orders of magnitude lower.", "collisions_per_site_and_s_at_10_Pa": [4500.0, 4100.0, 3700.0], "log10_chance_per_collision_if_the_way_in_is_free": {"rev-vdW-DF2": [0.0, 0.0, 0.0], "r²SCAN+rVV10": [0.0, 0.0, 0.0], "optB88-vdW": [0.0, 0.0, 0.0], "RPBE": [-10.6, -10.6, -10.6], "range": [10.6, 10.6, 10.6], "range_without_RPBE": [0.0, 0.0, 0.0]}}}, "in_rev-vdW-DF2": {"apart": {"Mo((CH3)3CN)2(N(CH3)2)2*": "Mo to 4 Mo; N to 1 Mo (×4)", "H*": "H to 3 Mo"}, "along_the_path": {"before": {"eV_against_the_top_on_the_structures_mesh": -0.4, "parting_C35–H37_Å": 1.12, "bonded": "Mo to 4 Mo; N to 1 Mo (×4)"}, "top": {"eV_against_the_top_on_the_structures_mesh": 0.0, "parting_C35–H37_Å": 1.6, "bonded": "Mo to 4 Mo; N to 1 Mo (×4); C to 1 Mo; H to 2 Mo"}, "after": {"eV_against_the_top_on_the_structures_mesh": -0.68, "parting_C35–H37_Å": 2.4, "bonded": "Mo to 4 Mo; N to 1 Mo (×4); C to 2 Mo; H to 3 Mo"}}, "at_the_top": {"bonds_to_the_slab_Å": {"Mo1–Mo(s)": [2.67, 2.67, 2.82, 2.82], "N15–Mo(s)": [1.99], "N29–Mo(s)": [1.97], "N34–Mo(s)": [2.22], "C35–Mo(s)": [2.43], "H37–Mo(s)": [1.84, 2.05], "N43–Mo(s)": [2.2]}, "own_bonds_Å": {"C2–C6": 1.54, "C6–C7": 1.54, "C6–C11": 1.54, "Mo1–N15": 2.06, "C6–N15": 1.49, "C16–C20": 1.54, "C20–C21": 1.54, "C20–C25": 1.54, "Mo1–N29": 2.08, "C20–N29": 1.49, "Mo1–N34": 2.2, "C30–N34": 1.46, "N34–C35": 1.42, "Mo1–N43": 2.19, "C39–N43": 1.46, "N43–C44": 1.46}, "bader_charge_e": -1.78, "bader_charges_e": {"Mo1": 1.19, "C2": 0.02, "C6": 0.35, "C7": 0.01, "C11": 0.02, "N15": -1.12, "C16": -0.0, "C20": 0.35, "C21": 0.02, "C25": 0.01, "N29": -1.12, "C30": 0.29, "N34": -1.11, "C35": 0.16, "C39": 0.28, "N43": -1.1, "C44": 0.28}, "work_function_eV": {"the_layer_alone": 4.85, "with_it": 3.59}, "wavenumbers_cm-1": "924i 54 57 68 79 84 92 103 123 136 142 166 182 184 197 201 206 218 230 236 243 247 257 263 265 271 275 286 292 296 307 315 329 331 337 358 361 398 404 434 448 492 500 509 512 516 530 532 553 643 763 768 779 878 882 883 890 906 908 917 929 930 952 978 988 992 1001 1001 1004 1054 1076 1089 1102 1114 1136 1139 1155 1167 1171 1171 1187 1188 1196 1310 1318 1326 1333 1353 1355 1357 1363 1378 1387 1391 1397 1397 1406 1410 1411 1417 1419 1421 1431 1435 1438 1442 1445 1448 1461 1468 1475 1520 2791 2811 2820 2840 2865 2868 2874 2878 2888 2891 2910 2913 2916 2924 2925 2941 2968 2975 2982 2985 2991 2992 2998 3007 3028 3049 3060 3067 3068", "to_the_nearest_spectators_Å": ["H4–H(l) 2.46", "H24–H(l) 2.54", "H13–H(l) 2.57"], "structure_Å": "Mo1 0.00 0.00 2.10; C2 -2.39 3.27 3.51; H3 -3.03 3.61 4.34; H4 -2.84 3.65 2.57; H5 -1.41 3.73 3.64; C6 -2.36 1.73 3.48; C7 -1.64 1.21 4.74; H8 -1.65 0.10 4.76; H9 -2.13 1.57 5.66; H10 -0.59 1.55 4.76; C11 -3.84 1.30 3.52; H12 -3.99 0.22 3.65; H13 -4.35 1.61 2.58; H14 -4.36 1.81 4.35; N15 -1.66 1.20 2.28; C16 4.00 -1.44 3.21; H17 4.32 -0.40 3.08; H18 4.31 -2.03 2.32; H19 4.57 -1.85 4.06; C20 2.49 -1.62 3.44; C21 2.29 -3.12 3.75; H22 1.30 -3.33 4.17; H23 3.04 -3.44 4.48; H24 2.42 -3.72 2.83; C25 2.03 -0.80 4.66; H26 2.56 -1.12 5.57; H27 0.95 -0.93 4.82; H28 2.23 0.28 4.51; N29 1.69 -1.19 2.25; C30 0.90 3.03 2.68; H31 0.86 3.02 3.79; H32 -0.12 3.27 2.31; H33 1.59 3.85 2.38; N34 1.34 1.75 2.13; C35 2.75 1.65 2.24; H36 3.19 2.26 3.05; H37 3.51 2.67 1.28; H38 3.10 0.62 2.29; C39 -0.77 -3.06 2.63; H40 0.26 -3.24 2.26; H41 -1.44 -3.89 2.32; H42 -0.72 -3.10 3.74; N43 -1.27 -1.77 2.16; C44 -2.66 -1.69 2.63; H45 -2.72 -1.58 3.73; H46 -3.16 -0.81 2.19; H47 -3.22 -2.61 2.37; Mo(s) -1.78 1.26 0.30; Mo(s) -0.98 -1.35 0.02; Mo(s) 0.93 1.34 -0.01; Mo(s) 1.74 -1.28 0.28; Mo(s) 3.66 1.34 0.02; Mo(s) 2.75 3.93 -0.15; H(l) -2.35 5.53 1.07; H(l) 3.96 -4.74 1.09; H(l) -6.02 0.37 1.08"}}, "run_times": ["a search for a fragment's layers with the learned potential PET-MAD (142 atoms): 2,122 s on 16 vCPUs (AMD EPYC).", "anneals by molecular dynamics, and relaxations with a learned potential, and not DFT (108 atoms): 107 s on one shared H100.", "relaxations with a learned potential, and not DFT (108 atoms): 2 s on one shared H100.", "rev-vdW-DF2 relaxation of a slab in our DFT code, 4 runs (108 atoms): 71 to 119 s each on 16 vCPUs (AMD EPYC).", "rev-vdW-DF2 single point on a slab in our DFT code, with a search for lower electronic states, 3 runs (108 to 155 atoms): 48 to 562 s each on 16 vCPUs (AMD EPYC).", "a search for a fragment's poses with the learned potential PET-MAD (147 atoms): 1,526 s on 16 vCPUs (AMD EPYC).", "a search for a step's saddles with the learned potential PET-MAD, 2 runs (147 to 155 atoms): 1,218 to 2,273 s each on 16 vCPUs (AMD EPYC).", "a search for a fragment's poses among spectators with the learned potential PET-MAD (155 atoms): 1,338 s on 16 vCPUs (AMD EPYC).", "rev-vdW-DF2 search for a saddle and its ends in our DFT code, with the learned potential PET-MAD choosing the steps (155 atoms): 1,479 s on 16 vCPUs (AMD EPYC).", "a run of our DFT code that needed more memory (108 atoms): 444 s on 16 vCPUs (AMD EPYC).", "rev-vdW-DF2 single point on a slab in our DFT code, with a search for lower electronic states (108 atoms): 205 s on 32 vCPUs (AMD EPYC).", "r²SCAN+rVV10 single point on a slab in our DFT code, with a search for lower electronic states, 2 runs (108 to 155 atoms): 216 to 398 s each on 16 vCPUs (AMD EPYC).", "optB88-vdW single point on a slab in our DFT code, with a search for lower electronic states, 2 runs (108 to 155 atoms): 85 to 119 s each on 16 vCPUs (AMD EPYC).", "RPBE single point on a slab in our DFT code, with a search for lower electronic states, 2 runs (108 to 155 atoms): 67 to 93 s each on 16 vCPUs (AMD EPYC).", "rev-vdW-DF2 force constants of an adsorbate by finite differences in our DFT code, 8 runs (155 atoms): 990 to 1,355 s each on 16 vCPUs (AMD EPYC)."]}